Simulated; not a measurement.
{"material": "amorphous InGaZnO₄", "defect": "Cu in place of In", "method": "These results are calculated by density functional theory, in the hybrid HSE06 unless a key names another functional. The film is modelled by 6 periodic cells, with no surface, which were chosen from 8 for a low energy and a wide gap. First the learned potential PET-MAD-S 1.6 quenched them from the melt at about 60 K/ps, with springs to keep hot anions from pairing. r²SCAN then aged each by keeping whichever of over 100 local disturbances lowered it, and r²SCAN+rVV10 relaxed it to zero stress. Plain r²SCAN then relaxed its atoms once more. Each site is a random In atom of a cell. The film only relaxes about the defect, and isn't melted or annealed with it, so an impurity that was there during growth may be bonded otherwise. Our plane-wave PAW DFT code relaxed each charge at fixed volume and spin, first in r²SCAN (500 eV) from distorted starts and from the neighbouring charges' structures, and then in HSE06 (450 eV) from the best of those, and at some sites also from the bond that two holes make in the cell with nothing added, at the k-point (¼, ¼, ¼), with Γ too for the band edges. Spin–orbit coupling and zero-point motion are left out. Charged cells have Kumagai and Oba's correction, and vertical levels that of Gake et al., both in our own code, with the film's dielectric constants from perturbation theory in r²SCAN, at Γ in one to three of its cells. A carrier that is trapped away from the defect gets a point charge of its own, even in a neutral cell. Where such a neutral has one pair and no spin, the defect's point charge is shifted by the dipole of the ions' moves. With a distant carrier the correction is rough, and can be off by more than the error stated below.", "known_error": "In our tests, mostly on vacancies, H and main-group guests in oxides and nitrides, a site's thermodynamic level in HSE06 moved by 0.05 eV in VASP at the same structures (root mean square), by 0.2 in a cell four times as large, and by 0.2 with 60% more starts, which moved a mean of six sites by 0.1. Most hardly moved, and a few by 1 eV or more. Those starts moved HSE06's vertical levels by 0.4 eV, and formation energies in both HSE06 and r²SCAN by 0.2, apart from two sites in Si₃N₄. Where we compared them, HSE06's gaps of such cells lay from about 1.5 eV under measured ones (SiO₂ and AlN) to about 1 over (Nb₂O₅), so whether a level near an edge is in a real film's gap isn't settled.", "check_against_measurements": "In HSE06, eleven vertical levels in amorphous oxides were 0.9 eV from measured absorption, photoemission and detrapping energies (root mean square), which misses our bar of 0.6, though an absorption also has the attraction that these leave out. The error in a change was 1.2 eV, against 2.1 for predicting none. HSE06's thermodynamic levels in two silicate glasses failed against redox potentials in melts: under 80% of pairs were in order, and changes were worse than predicting none. A melt compensates each charge and these cells don't, and the errors follow the defect's charge, by about 1 eV for each unit.", "definitions": "A level is the Fermi level at which two relaxed charges are equal in energy, whatever barrier lies between them. A vertical level keeps the atoms of its first charge, and has no attraction between electron and hole. Each method's edges are its own highest filled and lowest empty levels of the same cell with nothing added. They can be tail states, and they and the film's own traps can lie on the miscoordinated atoms that a fast quench leaves. U is the level at which a charge gains an electron less that at which it loses one. It is given only at sites where every carrier is on or beside the defect, and the spin on the Cu changes in both steps with no bond between anions made or broken, so its mean needn't be the difference of the mean levels. A carrier counts as spread if under about half of it lies in a sphere of 15 atoms' volume. So small a cell can't hold a shallow, hydrogen-like state. A state with no unpaired electron is spin-restricted. Some vertical levels' final states were also tried with two unpaired electrons, of parallel or opposed spins, and the lowest that is on or beside the defect counts. Each method has its own state of each charge, which is the lowest that it found before any correction, except that one with a spread carrier has to be 0.7 eV lower to count, and one with a carrier trapped elsewhere 0.5 eV. Charges that weren't tried can be lower, as the film itself can trap further carriers. A bond is any contact within 0.45 Å of the covalent radii's sum that no third atom bridges at over 80°. But two cations, or two anions, that have two N or O neighbours in common count as bonded only if they share a filled orbital near the gap. Formation energies have the Fermi level at the method's own valence edge, and exchange atoms with fcc Cu and tetragonal In. They leave out what the glass itself gained, where undoing the defect shows a gain. If the Cu held all the change, its formal valence would be the charge plus 3.", "charges_tried": ["+1", "0", "−1", "−2"], "sites": 6, "levels": [{"charges": "+1/0", "above_valence_edge_in_hse06_ev": null, "below_conduction_edge_in_hse06_ev": null, "above_valence_edge_by_site_in_hse06_ev": [null, 1.35, 1.07, 0.49, 1.41, 2.45], "above_valence_edge_where_all_carriers_are_on_or_beside_the_defect_in_hse06_ev": {"mean": 0.97, "standard_deviation": 0.44, "sites": 3}, "above_valence_edge_in_r2scan_ev": null, "notes_on_hse06": ["At 2 of the 6 sites a carrier lies mainly on the film's atoms beyond the defect's first neighbours at charge +1, in a trap that the film has anyway or that the defect made.", "At 1 of the 6 sites there is no value, as at charge +1 two holes may do better in the bond that they make in the cell with nothing added, which the search didn't settle."]}, {"charges": "0/−1", "above_valence_edge_in_hse06_ev": {"mean": 1.12, "standard_deviation": 0.3, "sites": 6}, "below_conduction_edge_in_hse06_ev": {"mean": 1.57, "standard_deviation": 0.24, "sites": 6}, "above_valence_edge_by_site_in_hse06_ev": [1.27, 1.37, 1.04, 1.43, 0.63, 1.0], "above_valence_edge_in_r2scan_ev": {"mean": 0.81, "standard_deviation": 0.31, "sites": 6}}, {"charges": "−1/−2", "above_valence_edge_in_hse06_ev": {"mean": 3.6, "standard_deviation": 0.46, "sites": 6}, "below_conduction_edge_in_hse06_ev": {"mean": -0.91, "standard_deviation": 0.36, "sites": 6}, "above_valence_edge_by_site_in_hse06_ev": [4.14, 3.34, 3.72, 3.82, 2.81, 3.76], "above_valence_edge_in_r2scan_ev": {"mean": 2.54, "standard_deviation": 0.39, "sites": 6}, "notes_on_hse06": ["At all 6 sites it lies above the conduction edge, so charge −2 is at best metastable."]}, {"charges": "+1/−1", "above_valence_edge_in_hse06_ev": null, "below_conduction_edge_in_hse06_ev": null, "above_valence_edge_by_site_in_hse06_ev": [null, 1.36, 1.05, 0.96, 1.02, 1.72], "above_valence_edge_where_all_carriers_are_on_or_beside_the_defect_in_hse06_ev": {"mean": 1.12, "standard_deviation": 0.21, "sites": 3}, "above_valence_edge_in_r2scan_ev": null, "notes_on_hse06": ["At 2 of the 6 sites a carrier lies mainly on the film's atoms beyond the defect's first neighbours at charge +1, in a trap that the film has anyway or that the defect made.", "At 1 of the 6 sites there is no value, as at charge +1 two holes may do better in the bond that they make in the cell with nothing added, which the search didn't settle."]}], "vertical_levels": [{"from_charge": "+1", "to_charge": "0", "above_valence_edge_in_hse06_ev": {"mean": 3.18, "sites": 1}, "below_conduction_edge_in_hse06_ev": {"mean": -0.48, "sites": 1}, "above_valence_edge_by_site_in_hse06_ev": [null, null, 3.18, null, null, null], "notes_on_hse06": ["At 5 of the 6 sites there is no value, as a carrier lay away from the defect, the orbital nearest the gap wasn't the defect's, the changed state wasn't found on it, a calculation failed, or a relaxed state is in doubt. Any mean leaves such sites out.", "At 1 of the 6 sites it lies within the conduction band."]}, {"from_charge": "0", "to_charge": "−1", "above_valence_edge_in_hse06_ev": {"mean": 2.3, "standard_deviation": 0.37, "sites": 6}, "below_conduction_edge_in_hse06_ev": {"mean": 0.39, "standard_deviation": 0.3, "sites": 6}, "above_valence_edge_by_site_in_hse06_ev": [2.47, 2.56, 2.15, 2.68, 1.65, 2.27]}, {"from_charge": "−1", "to_charge": "0", "above_valence_edge_in_hse06_ev": {"mean": 0.24, "standard_deviation": 0.12, "sites": 4}, "below_conduction_edge_in_hse06_ev": {"mean": 2.48, "standard_deviation": 0.1, "sites": 4}, "above_valence_edge_by_site_in_hse06_ev": [0.27, 0.22, 0.09, 0.37, null, null], "notes_on_hse06": ["At 2 of the 6 sites there is no value, as a carrier lay away from the defect, the orbital nearest the gap wasn't the defect's, the changed state wasn't found on it, or a calculation failed. Any mean leaves such sites out."]}, {"from_charge": "−1", "to_charge": "−2", "above_valence_edge_in_hse06_ev": {"mean": 4.02, "sites": 1}, "below_conduction_edge_in_hse06_ev": {"mean": -1.52, "sites": 1}, "above_valence_edge_by_site_in_hse06_ev": [null, null, null, null, 4.02, null], "notes_on_hse06": ["At 5 of the 6 sites there is no value, as a carrier lay away from the defect, the orbital nearest the gap wasn't the defect's, the changed state wasn't found on it, or a calculation failed. Any mean leaves such sites out.", "At 1 of the 6 sites it lies within the conduction band."]}, {"from_charge": "−2", "to_charge": "−1", "above_valence_edge_in_hse06_ev": {"mean": 2.03, "standard_deviation": 0.53, "sites": 6}, "below_conduction_edge_in_hse06_ev": {"mean": 0.66, "standard_deviation": 0.47, "sites": 6}, "above_valence_edge_by_site_in_hse06_ev": [1.63, 1.64, 2.6, 2.38, 1.4, 2.55]}], "u_by_charge_in_hse06_ev": {"−1": {"mean": 2.48, "standard_deviation": 0.35, "sites": 6}}, "states_in_hse06": [{"charge": "+1", "sites_by_where_its_carriers_lie": null, "sites_where_it_is_the_lowest_of_the_charges_tried_somewhere_in_the_gap": 5, "sites_where_the_lowest_charge_is_unknown_as_one_has_no_energy": 1, "sites_by_unpaired_electrons": null, "sites_by_element_with_most_spin": null, "sites_with_a_new_bond_between_anions": null, "the_guests_spin_and_bonds_are_of": null, "spin_on_the_added_Cu_where_the_state_has_unpaired_electrons": null, "bonds_of_the_added_Cu": null, "formation_energy_in_r2scan_ev": null}, {"charge": "0", "sites_by_where_its_carriers_lie": {"on or beside the defect": 6}, "sites_where_it_is_the_lowest_of_the_charges_tried_somewhere_in_the_gap": 2, "sites_where_the_lowest_charge_is_unknown_as_one_has_no_energy": 1, "sites_by_unpaired_electrons": {"0": 5, "2": 1}, "sites_by_element_with_most_spin": {"Cu": 1}, "spin_on_the_added_Cu_where_the_state_has_unpaired_electrons": {"mean": 1.01, "sites": 1}, "bonds_of_the_added_Cu": {"O": {"mean_number": 4.2, "mean_length_angstrom": 1.87}}, "formation_energy_in_r2scan_ev": {"mean": 3.3, "standard_deviation": 0.56, "sites": 6}}, {"charge": "−1", "sites_by_where_its_carriers_lie": {"on or beside the defect": 6}, "sites_where_it_is_the_lowest_of_the_charges_tried_somewhere_in_the_gap": 5, "sites_where_the_lowest_charge_is_unknown_as_one_has_no_energy": 1, "sites_by_unpaired_electrons": {"1": 6}, "sites_by_element_with_most_spin": {"Cu": 6}, "spin_on_the_added_Cu_where_the_state_has_unpaired_electrons": {"mean": 0.74, "standard_deviation": 0.03, "sites": 6}, "bonds_of_the_added_Cu": {"O": {"mean_number": 4.0, "mean_length_angstrom": 1.98}}, "formation_energy_in_r2scan_ev": {"mean": 4.12, "standard_deviation": 0.33, "sites": 6}}, {"charge": "−2", "sites_by_where_its_carriers_lie": {"on or beside the defect": 6}, "sites_where_it_is_the_lowest_of_the_charges_tried_somewhere_in_the_gap": 0, "sites_where_the_lowest_charge_is_unknown_as_one_has_no_energy": 1, "sites_by_unpaired_electrons": {"0": 6}, "bonds_of_the_added_Cu": {"O": {"mean_number": 3.0, "mean_length_angstrom": 2.04}, "Zn": {"mean_number": 0.5, "mean_length_angstrom": 2.83}, "In": {"mean_number": 0.2, "mean_length_angstrom": 2.95}, "Ga": {"mean_number": 0.2, "mean_length_angstrom": 2.95}}, "formation_energy_in_r2scan_ev": {"mean": 6.65, "standard_deviation": 0.53, "sites": 6}}], "film": {"cells": 6, "atoms_in_a_cell": {"Ga": 15, "In": 15, "O": 60, "Zn": 15}, "atoms_of_all_its_cells_by_number_of_bonds_in_r2scan": {"Ga": {"4": 48, "5": 37, "6": 5}, "In": {"5": 43, "6": 47}, "O": {"2": 1, "3": 147, "4": 210, "5": 2}, "Zn": {"3": 1, "4": 60, "5": 28, "6": 1}}, "density_in_r2scan_rvv10_g_per_cm3": 6.09, "static_dielectric_constant_in_r2scan": 12.78, "electronic_dielectric_constant_in_r2scan": 4.14, "gap_in_hse06_ev": 2.69, "gap_in_r2scan_ev": 1.5, "cells_found_to_trap_one_hole_stably_with_nothing_added_in_hse06": "6 of 6", "level_of_that_hole_above_valence_edge_in_hse06_ev": {"mean": 0.62, "standard_deviation": 0.11, "sites": 6}, "cells_found_to_trap_one_electron_stably_with_nothing_added_in_hse06": "0 of 6"}, "run_times": ["a batch of r²SCAN relaxations in our DFT code, 124 runs (105 atoms): 16 to 1,258 s each on 16 vCPUs (AMD EPYC, Intel Xeon).", "a batch of r²SCAN single points in our DFT code, 6 runs (105 atoms): 10 to 14 s each on 16 vCPUs (AMD EPYC).", "a batch of HSE06 relaxations in our DFT code, 43 runs (105 atoms): 74 to 11,115 s each on 16 vCPUs (AMD EPYC, Intel Xeon).", "a batch of HSE06 single points in our DFT code, 12 runs (105 atoms): 35 to 703 s each on 16 vCPUs (AMD EPYC).", "a further HSE06 single point in our DFT code, 8 runs (105 atoms): 506 to 2,761 s each on 8 vCPUs (Intel Xeon).", "a further HSE06 relaxation in our DFT code, 3 runs (105 atoms): 259 to 598 s each on 16 vCPUs (Intel Xeon).", "a further HSE06 relaxation in our DFT code, 6 runs (105 atoms): 343 to 819 s each on 8 vCPUs (Intel Xeon).", "a further r²SCAN relaxation in our DFT code, 5 runs (105 atoms): 33 to 108 s each on 16 vCPUs (Intel Xeon).", "a further HSE06 single point in our DFT code (105 atoms): 824 s on 16 vCPUs (Intel Xeon).", "a further r²SCAN relaxation in our DFT code, 2 runs (105 atoms): 71 to 107 s each on 8 vCPUs (Intel Xeon)."]}